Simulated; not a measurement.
{"formula": "Ag4BiF7", "space_group": "C2/m", "property": "electric field gradients and quadrupole couplings", "method": {"name": "r²SCAN+rVV10", "program": "dft", "known_error": "In our tests on 74 crystals, 83 quadrupole couplings of various elements lay typically 10% from the measured ones, and within 25% four times in five, though small ones can be far off."}, "notes": ["The gradients are for atoms at rest. Vzz is the tensor's principal value of largest size. A coupling is the size of eQVzz/h, for the isotope's tabulated quadrupole moment Q (Stone, IAEA, INDC(NDS)-0833, 2021, and for Bi arXiv:2503.19488). A site's number counts its element's sites in the structure's order. The gradients are calculated with harder PAW data than usual, which can change the gradients at elements other than Bi by about a tenth.", "Spin–orbit coupling is left out, which can move the gradients at and beside Bi. In our tests it moved some heavy elements' by next to nothing, and Bi's in Bi₂Se₃ by over half.", "The remaining notes are on the crystal's structure and ground state.", "r²SCAN+rVV10 puts Cu's and Ag's filled d levels too high, so such a compound's gap is typically 1 to 2 eV too narrow, and can close."], "caution": "Some of these results are doubtful; see the notes after them.", "values": {"sites": {"Ag1": {"Vzz_1e21_V_per_m2": -9.64, "asymmetry": 0.41}, "Ag2": {"Vzz_1e21_V_per_m2": 10.1, "asymmetry": 0.13}, "Bi": {"Vzz_1e21_V_per_m2": 15.6, "asymmetry": 0.79, "Vzz_axis": "along b (towards a neighbouring F)", "isotope": "209Bi", "quadrupole_coupling_size_MHz": 159, "highest_NQR_line_MHz": 25.1}, "F1": {"Vzz_1e21_V_per_m2": 5.79, "asymmetry": 0.37}, "F2": {"Vzz_1e21_V_per_m2": -7.14, "asymmetry": 0.51}, "F3": {"Vzz_1e21_V_per_m2": 5.19, "asymmetry": 0.83}, "F4": {"Vzz_1e21_V_per_m2": -3.86, "asymmetry": 0.94}}}, "structure": {"cell": {"a": 15.669, "b": 4.375, "c": 5.393, "beta": 99.38}, "sites": [["Ag", "4i", 0.2777, 0, 0.7978], ["Ag", "4i", 0.4029, 0, 0.4409], ["Bi", "2a", 0, 0, 0], ["F", "2b", 0, 0.5, 0], ["F", "4i", 0.0744, 0, 0.3921], ["F", "4i", 0.1284, 0, 0.876], ["F", "4i", 0.2583, 0, 0.2937]], "relaxed_in": "r²SCAN+rVV10", "starting_structure": "a calculated one from the Alexandria database"}, "ground_state": {"method": "r²SCAN+rVV10", "program": "dft", "energy_above_hull_meV_per_atom": 152, "magnetic_order": "none"}, "notes_on_the_results": {"notes": ["By Löwdin's projections, Bi's p orbital along the axis of Vzz holds 0.44 electrons, and the two across it 0.45 each on average. These counts move charge from anions to cations, so they compare only between sites with like neighbours, and to about 0.03 electron. In our tests an imbalance of under 0.2 electron followed the gradient poorly.", "Where the asymmetry is near 1, Vzz's sign and axis say little.", "The remaining notes are on the crystal's structure and ground state.", "The crystal's relaxation moved far from the starting structure.", "The crystal's strongest bonds, judged by their lengths, formed layers before its relaxation, and now form a three-dimensional network."]}, "run_times": {"this_property": ["r²SCAN+rVV10 single point with electric field gradients (12 atoms, 240 k-points, 800 eV cutoff): 20 s on 16 vCPUs (AMD EPYC).", "r²SCAN+rVV10 single point (12 atoms, 240 k-points): 13 s on 16 vCPUs (AMD EPYC).", "Together these used 8.8 vCPU-minutes."]}}